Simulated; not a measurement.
{"formula": "La4N3", "space_group": "R-3m", "property": "orbital make-up of the electronic states", "method": {"name": "r²SCAN+rVV10, with Löwdin's projections of the states", "program": "our DFT code", "known_error": "In our tests on 61 crystals, our DFT code and VASP agreed within 0.05 eV on a centre and 1 point on a share nine times in ten, but another choice of orbitals often changes a share by 10 to 60% of itself, and typically moves a centre by 0.1 eV, or by 0.3 for an early metal's d and 0.7 for a metal's p."}, "notes": ["Our DFT code projects the states on free atoms' orbitals, made orthogonal by Löwdin's method, and our own script averages over energy, so counts and shares are approximate.", "A shell's centre is the mean energy of the middle 80% of its filled states, over all its element's atoms, and its marks are the means around their 10% and 90% points. Its count includes its share of the bonds, so a formally empty shell has one too.", "What a shell has below the lowest energy that is counted, as in the 2s bands of N, O and F, is left out, so its count can be short.", "Energies are from the Fermi level, and states are counted down to −12 eV. A shell may have gaps between its marks, so its centre is a mean and needn't be a level. Weight in a distant band can pull a mark far out, and the centre too.", "Densities of states are of both spins, and are converged to about 5%, except beside narrow peaks and in dips. Those at the Fermi level are averaged over about 0.1 eV, so beside a steep edge they take in its tail.", "The rest of the states lies in shells that aren't named, such as most elements' outer s, or in no orbital, as between the atoms. Most metals' empty p shells aren't projected on, so their neighbours' counts and shares take in part of that weight.", "The d shell of La is wide enough to take in part of the neighbours' states, so its weight in the filled states and at the Fermi level can be too high.", "The f shell of La is empty in the free atom, so its count is mixed in from other states, and its weight in the filled states and at the Fermi level depends much on the projection."], "caution": "The crystal's structure or ground state is in some doubt; see the notes after the results.", "values": {"filled_shells": {"La 5d": {"electrons_per_atom": 1.6, "centre_eV": -2.47, "lower_mark_eV": -3.8, "upper_mark_eV": -0.3}, "La 4f": {"electrons_per_atom": 0.2, "centre_eV": -2.53, "lower_mark_eV": -3.7, "upper_mark_eV": -0.3}, "N 2p": {"electrons_per_atom": 3.9, "centre_eV": -3.04, "lower_mark_eV": -3.8, "upper_mark_eV": -2.1}}, "states_at_the_fermi_level_per_eV_per_atom": 0.35, "mean_states_per_eV_per_atom_in_ranges_from_the_fermi_level": {"−1.5 to 0 eV": 0.28, "−0.3 to 0 eV": 0.42, "0 to 0.3 eV": 0.46, "0 to 1.5 eV": 0.71}, "shares_at_the_fermi_level_percent": {"La 5d": 75, "La 4f": 9, "N 2p": 6, "the rest": 10}, "states_at_the_fermi_level_per_eV_per_atom_of_its_element": {"La 5d": 0.47, "La 4f": 0.056, "N 2p": 0.051}}, "structure": {"cell": {"a": 3.724, "c": 38.005}, "sites": [["La", "6c", 0, 0, 0.1163], ["La", "6c", 0, 0, 0.3719], ["N", "3a", 0, 0, 0], ["N", "6c", 0, 0, 0.2484]], "relaxed_in": "r²SCAN+rVV10", "starting_structure": "a calculated one, made by putting other elements into a structure from the Materials Project or the Crystallography Open Database and relaxing it with the learned potential PET-OMat"}, "ground_state": {"method": "r²SCAN+rVV10", "program": "our DFT code", "energy_above_hull_meV_per_atom": 0, "magnetic_order": "ferromagnetic", "kind_of_order_is_decided_in_this_method": false}, "notes_on_the_results": {"notes": ["Within 1.5 eV of the Fermi level the density of states, per eV and atom and averaged over about 0.1 eV, is highest (1.07) at +0.75 eV. It stays above half of that from +0.23 to +0.93 eV. Within 1.5 eV of the Fermi level it is lowest (0.042) at the lower end of that range.", "The remaining notes are on the crystal's structure and ground state.", "The magnetic order is undecided, since no order with opposed spins was tried. DFT often gives a metal weak moments that the real one lacks, so this one's may not be real."]}, "run_times": {"this_property": ["Our DFT code, r²SCAN+rVV10 single point with density of states, 2 runs (7 atoms, 11×11×11 k-mesh, 20×20×20 k-mesh for the density of states, spin-polarised): 73 s to 1.7 min each on 16 vCPUs (AMD EPYC)."]}}